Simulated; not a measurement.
{"material": "amorphous SiO₂/largely crystalline HfO₂ with an oxide layer of 75% Sr and 25% V", "family": "dipole layers between amorphous silica and largely crystalline hafnia", "design": {"dopant": "V", "codopant": "Sr", "share": 75}, "added_cations_1e14_per_cm2": {"Sr": 5.44, "V": 1.81}, "method": "Learned potentials made this structure. NEP89 quenched the two films, and PET-MAD relaxed them, and then, with every mass set to 25 u, melted the middle of the stack at 5000 K, held it at 3200 K for 4.5 ps, cooled it to 1400 K in 9 ps and then to 100 K, and relaxed it. r²SCAN at 500 eV (PAW, Γ point, dipole correction) then relaxed it for up to 12 steps, towards 0.12 eV/Å. Atoms tagged 0 stayed where the potentials put them, and those tagged 2 moved as one body. The undoped stacks' and crystalline oxides' values were calculated beforehand in the DFT code, with the same PAW files. A threshold shift is the vacuum step of a blank, which is the same stack with a layer of HfO₂, less this stack's.", "check_against_measurements": "This method missed its check: for six elements, differences between mean shifts were 0.32 V off, where 0.25 was allowed and predicting no change gives 0.44. That supports a large change's direction, and not its size. The other quantities are unchecked. Measured with Sr alone, in other stacks: the most negative of five caps of unknown dose (Kirsch et al., Applied Physics Letters, 2008), whose shifts were 0.25 to 0.6 V in size (Sivasubramani et al., VLSI Symposium 2007). No measured shift was compared for V.", "limits": "There is no silicon channel, gate metal or fixed charge, and the layer was put at the interface by hand. The potentials have no explicit long-range electrostatics. PET-MAD's energies favour large dipoles more than r²SCAN's do, so it probably exaggerates differences between layers. The slab's free faces can set its gap. The melt's height is fixed by an assumed volume for each oxide, which the added thickness mostly repeats.", "note": "This is one small glass. Its step scatters from glass to glass by 0.6 to 1.2 V, depending on the layer, so only the mean of many is a prediction. A state's shares are as the DFT code divides it among the atoms, and another division would give other shares.", "zero_of_the_shifts": "The blank only adds HfO₂ to HfO₂, which should shift nothing, yet its vacuum step lies 0.26 ± 0.05 V from that of the stack with no layer, for an unknown cause. So the zero of these shifts is unsure by about that much, and those from the blank were mostly more negative than the measured ones.", "threshold_shift_of_all_cells_V": {"mean": -0.966, "standard_error": 0.083, "cells": 128, "mean_from_the_stack_with_no_layer": -0.702}, "r2SCAN": {"vacuum_step_hafnia_less_silica_eV": 0.087, "slab_gap_eV": 2.667, "highest_filled_state_shares": {"Si": 0.0, "O": 0.95, "Hf": 0.04, "Sr": 0.01, "V": 0.0}, "lowest_empty_state_shares": {"Si": 0.0, "O": 0.27, "Hf": 0.02, "Sr": 0.01, "V": 0.7}, "threshold_shift_V": -1.567, "largest_force_left_eV_per_angstrom": 0.107, "dopants": {"Sr": {"effective_coordination_number": 5.25, "oxygen_bond_angstrom": 2.513, "share_of_its_oxygens_on_Si": 0.31, "share_of_its_oxygens_on_Hf": 0.58}, "V": {"effective_coordination_number": 3.86, "oxygen_bond_angstrom": 1.734, "share_of_its_oxygens_on_Si": 0.0, "share_of_its_oxygens_on_Hf": 0.62}}, "Si_O_Si_bridges": 47, "oxygens_on_one_Si": 3, "O_O_bonds": 0}, "structure_from_the_learned_potentials": {"cell_angstrom": [10.5, 10.5, 29.0], "elements": "Si O Si O O O O O O Si O O Si O O O Si O O O Si O O O Si O O O O O Si O Si Si Si Si Si Si O O O O O Si Si O O O Si O O Si O Si Si O O Si O Si O O O O Si O O O O O Si O O Hf O O O O O O O O Hf Hf O Hf O O Hf O O O O O O O O O Hf Hf Hf Hf Hf Hf Hf O Hf O O O O O Hf Hf Hf Hf O O O Hf O O O Hf O O O Hf O O O O O Hf Hf O O O O Hf O Hf O O Sr O O O Sr O O O O Sr O Sr O O O V V Sr Sr", "tags": "0010100110000100011111110000010100001110001101101101011001100100011011102112212211121121212121122212121112211112112122112222112222121221121212211111111111111111111", "positions_angstrom": [[4.132, 8.754, 5.769], [2.688, 8.373, 5.068], [7.403, 9.894, 12.975], [7.721, 10.191, 6.131], [8.24, 8.655, 12.145], [3.812, 10.216, 6.377], [1.936, 1.716, 5.888], [4.108, 2.972, 10.023], [1.31, 9.658, 11.573], [5.612, 3.394, 6.481], [0.353, 2.418, 7.978], [10.269, 0.332, 6.484], [8.254, 7.881, 8.305], [9.664, 2.857, 10.172], [8.756, 3.938, 7.74], [3.432, 5.638, 8.188], [9.342, 2.672, 8.571], [1.766, 2.13, 10.249], [1.75, 7.045, 11.947], [6.625, 2.206, 10.3], [2.441, 8.469, 11.348], [5.983, 4.73, 10.453], [7.081, 3.502, 12.52], [1.291, 6.097, 9.59], [0.407, 1.832, 6.439], [3.043, 1.366, 8.157], [9.001, 9.326, 8.288], [4.945, 4.82, 6.058], [0.233, 7.231, 5.389], [9.802, 6.584, 11.485], [9.237, 6.753, 5.828], [3.005, 8.006, 9.878], [8.638, 3.799, 6.113], [2.546, 6.866, 8.812], [3.883, 5.871, 6.633], [1.753, 7.31, 5.915], [0.791, 5.958, 11.109], [6.706, 2.019, 11.929], [3.9, 0.401, 10.561], [9.83, 2.774, 5.612], [2.514, 5.866, 5.737], [5.71, 3.415, 8.086], [0.515, 1.789, 12.351], [1.373, 0.407, 12.763], [7.04, 8.724, 5.911], [5.047, 5.159, 13.001], [0.713, 10.29, 14.06], [8.46, 1.379, 8.093], [5.63, 3.35, 9.676], [7.783, 0.868, 12.352], [4.424, 7.41, 6.657], [8.277, 7.216, 11.353], [5.634, 8.903, 5.107], [6.294, 4.89, 12.061], [0.557, 2.798, 11.061], [9.16, 6.843, 7.45], [8.917, 5.226, 5.4], [3.221, 1.652, 9.742], [7.943, 7.377, 9.796], [3.354, 1.25, 6.589], [6.888, 8.104, 7.433], [0.843, 4.378, 11.548], [7.098, 3.296, 5.816], [4.581, 2.198, 6.077], [8.854, 0.055, 7.243], [2.963, 0.8, 12.944], [5.799, 9.715, 12.663], [1.863, 7.658, 7.534], [7.263, 6.235, 12.141], [3.669, 8.953, 12.256], [4.339, 0.136, 12.182], [8.114, 7.74, 5.165], [9.12, 1.57, 23.878], [2.938, 10.29, 19.535], [7.882, 5.03, 20.321], [6.311, 1.568, 23.928], [9.121, 5.073, 23.876], [7.385, 3.478, 17.812], [1.381, 3.319, 22.117], [3.876, 8.569, 23.879], [4.857, 9.138, 19.501], [8.182, 1.096, 20.113], [10.049, 6.246, 16.693], [10.415, 10.317, 23.505], [3.761, 5.515, 15.661], [4.185, 2.958, 19.722], [3.871, 1.575, 23.874], [9.889, 2.79, 18.888], [7.749, 1.57, 22.405], [2.007, 5.249, 20.169], [3.912, 6.818, 21.92], [9.804, 8.158, 15.808], [9.127, 8.571, 23.879], [5.014, 2.718, 16.071], [0.536, 4.379, 16.861], [3.868, 5.073, 23.88], [6.31, 5.068, 23.93], [3.906, 3.326, 21.919], [4.623, 6.804, 19.766], [5.165, 6.819, 23.505], [8.015, 8.908, 16.466], [2.5, 5.07, 22.403], [9.633, 10.179, 19.61], [8.376, 6.924, 19.647], [1.178, 7.008, 19.612], [6.631, 3.32, 22.116], [10.418, 6.819, 23.501], [4.813, 4.858, 19.689], [8.646, 5.263, 15.778], [6.034, 2.054, 19.987], [2.76, 1.635, 20.404], [9.157, 3.318, 21.922], [7.991, 3.14, 19.568], [0.981, 3.966, 18.711], [7.748, 5.07, 22.405], [4.81, 8.907, 17.229], [9.16, 10.318, 21.921], [1.062, 5.07, 23.926], [4.396, 1.107, 18.464], [6.354, 0.025, 19.61], [1.061, 1.568, 23.932], [6.318, 8.571, 23.931], [6.635, 10.318, 22.113], [5.161, 3.32, 23.503], [4.047, 7.018, 17.86], [1.482, 7.06, 17.643], [6.636, 6.821, 22.118], [5.168, 10.318, 23.503], [1.384, 10.32, 22.117], [3.911, 10.316, 21.922], [4.776, 0.02, 15.89], [9.161, 6.821, 21.919], [6.422, 6.904, 19.14], [2.504, 8.571, 22.405], [2.497, 1.57, 22.406], [2.794, 3.308, 18.332], [10.121, 5.751, 18.923], [1.387, 6.821, 22.111], [8.44, 7.263, 17.674], [10.411, 3.318, 23.505], [2.548, 8.358, 20.291], [7.753, 8.57, 22.406], [1.068, 8.568, 23.928], [7.725, 8.907, 20.247], [6.238, 5.465, 17.007], [9.198, 10.166, 17.649], [10.117, 8.217, 19.869], [3.316, 8.142, 15.548], [10.478, 8.077, 13.631], [6.621, 9.922, 17.745], [0.98, 0.071, 19.168], [2.589, 1.64, 15.958], [6.203, 7.898, 16.036], [5.008, 7.495, 13.88], [1.257, 6.446, 15.207], [3.624, 3.412, 14.25], [7.852, 9.701, 14.495], [5.225, 1.601, 12.477], [2.971, 9.647, 17.679], [2.673, 6.705, 16.182], [4.114, 1.417, 16.636], [1.005, 10.038, 16.524], [9.085, 3.027, 16.285]]}, "structure_after_r2SCAN": {"cell_angstrom": [10.5, 10.5, 29.0], "elements": "Si O Si O O O O O O Si O O Si O O O Si O O O Si O O O Si O O O O O Si O Si Si Si Si Si Si O O O O O Si Si O O O Si O O Si O Si Si O O Si O Si O O O O Si O O O O O Si O O Hf O O O O O O O O Hf Hf O Hf O O Hf O O O O O O O O O Hf Hf Hf Hf Hf Hf Hf O Hf O O O O O Hf Hf Hf Hf O O O Hf O O O Hf O O O Hf O O O O O Hf Hf O O O O Hf O Hf O O Sr O O O Sr O O O O Sr O Sr O O O V V Sr Sr", "tags": "0010100110000100011111110000010100001110001101101101011001100100011011102112212211121121212121122212121112211112112122112222112222121221121212211111111111111111111", "positions_angstrom": [[4.132, 8.754, 5.769], [2.688, 8.373, 5.068], [7.327, 9.835, 12.863], [7.721, 10.191, 6.131], [8.214, 8.602, 12.088], [3.812, 10.216, 6.377], [1.936, 1.716, 5.888], [4.08, 2.983, 10.02], [1.259, 9.665, 11.454], [5.612, 3.394, 6.481], [0.353, 2.418, 7.978], [10.269, 0.332, 6.484], [8.254, 7.881, 8.305], [9.649, 2.871, 10.159], [8.756, 3.938, 7.74], [3.432, 5.638, 8.188], [9.342, 2.672, 8.571], [1.746, 2.124, 10.229], [1.718, 7.041, 11.894], [6.578, 2.156, 10.266], [2.386, 8.475, 11.303], [6.008, 4.699, 10.422], [7.065, 3.436, 12.483], [1.285, 6.083, 9.552], [0.407, 1.832, 6.439], [3.043, 1.366, 8.157], [9.001, 9.326, 8.288], [4.945, 4.82, 6.058], [0.233, 7.231, 5.389], [9.776, 6.544, 11.391], [9.237, 6.753, 5.828], [3.011, 8.003, 9.859], [8.638, 3.799, 6.113], [2.546, 6.866, 8.812], [3.883, 5.871, 6.633], [1.753, 7.31, 5.915], [0.775, 5.941, 11.068], [6.666, 1.962, 11.894], [3.89, 0.383, 10.501], [9.83, 2.774, 5.612], [2.514, 5.866, 5.737], [5.71, 3.415, 8.086], [0.472, 1.784, 12.314], [1.32, 0.384, 12.683], [7.04, 8.724, 5.911], [5.0, 5.081, 12.916], [0.621, 10.234, 13.933], [8.46, 1.379, 8.093], [5.61, 3.328, 9.67], [7.749, 0.806, 12.261], [4.424, 7.41, 6.657], [8.247, 7.161, 11.318], [5.634, 8.903, 5.107], [6.289, 4.83, 12.04], [0.542, 2.795, 11.042], [9.16, 6.843, 7.45], [8.917, 5.226, 5.4], [3.206, 1.653, 9.739], [7.897, 7.347, 9.764], [3.354, 1.25, 6.589], [6.888, 8.104, 7.433], [0.846, 4.368, 11.517], [7.098, 3.296, 5.816], [4.581, 2.198, 6.077], [8.854, 0.055, 7.243], [2.901, 0.799, 12.839], [5.75, 9.648, 12.465], [1.863, 7.658, 7.534], [7.262, 6.169, 12.111], [3.578, 8.957, 12.242], [4.298, 0.103, 12.125], [8.114, 7.74, 5.165], [8.833, 1.486, 23.622], [2.67, 10.207, 19.294], [7.6, 4.943, 20.062], [6.024, 1.484, 23.672], [8.834, 4.989, 23.62], [7.149, 3.396, 17.567], [1.094, 3.235, 21.861], [3.589, 8.485, 23.623], [4.582, 9.058, 19.265], [7.898, 1.012, 19.876], [9.803, 6.139, 16.478], [10.128, 10.233, 23.249], [3.575, 5.47, 15.434], [3.908, 2.884, 19.473], [3.584, 1.491, 23.618], [9.625, 2.684, 18.673], [7.461, 1.486, 22.149], [1.756, 5.155, 19.936], [3.625, 6.734, 21.664], [9.592, 8.086, 15.643], [8.84, 8.487, 23.623], [4.78, 2.606, 15.863], [0.275, 4.265, 16.644], [3.581, 4.989, 23.624], [6.023, 4.984, 23.674], [3.619, 3.242, 21.663], [4.34, 6.719, 19.536], [4.878, 6.735, 23.249], [7.791, 8.819, 16.313], [2.212, 4.986, 22.147], [9.369, 10.094, 19.425], [8.092, 6.835, 19.418], [0.898, 6.909, 19.392], [6.344, 3.236, 21.86], [10.131, 6.735, 23.245], [4.543, 4.778, 19.416], [8.419, 5.188, 15.521], [5.765, 1.997, 19.724], [2.483, 1.552, 20.144], [8.87, 3.234, 21.666], [7.716, 3.051, 19.329], [0.713, 3.863, 18.492], [7.461, 4.986, 22.149], [4.574, 8.83, 17.026], [8.873, 10.234, 21.665], [0.774, 4.986, 23.67], [4.138, 1.031, 18.217], [6.08, -0.05, 19.397], [0.774, 1.484, 23.676], [6.03, 8.487, 23.675], [6.347, 10.234, 21.857], [4.873, 3.236, 23.247], [3.785, 6.945, 17.617], [1.242, 6.973, 17.43], [6.349, 6.737, 21.862], [4.881, 10.234, 23.247], [1.097, 10.236, 21.861], [3.624, 10.232, 21.666], [4.562, -0.088, 15.63], [8.874, 6.737, 21.663], [6.136, 6.85, 18.911], [2.216, 8.487, 22.149], [2.21, 1.486, 22.15], [2.526, 3.23, 18.078], [9.868, 5.647, 18.699], [1.1, 6.737, 21.855], [8.184, 7.142, 17.449], [10.124, 3.234, 23.249], [2.277, 8.269, 20.032], [7.465, 8.486, 22.15], [0.78, 8.484, 23.672], [7.455, 8.824, 20.005], [5.966, 5.363, 16.801], [8.933, 10.09, 17.468], [9.843, 8.129, 19.624], [3.058, 8.06, 15.314], [10.437, 8.019, 13.55], [6.366, 9.842, 17.54], [0.714, -0.038, 18.934], [2.365, 1.545, 15.696], [5.977, 7.816, 15.851], [4.848, 7.398, 13.768], [1.032, 6.32, 15.015], [3.414, 3.385, 14.109], [7.675, 9.69, 14.402], [5.192, 1.546, 12.453], [2.739, 9.599, 17.423], [2.452, 6.632, 15.985], [3.877, 1.291, 16.394], [0.725, 10.028, 16.386], [8.837, 2.934, 16.042]]}, "run_times": ["melt and quench of 2 cells with the learned potential PET-MAD, 64 runs (163 atoms): 2,560 to 5,248 s each on 4 vCPUs (AMD EPYC, Intel Xeon).", "r²SCAN relaxation, 128 runs (163 atoms): 107 to 1,574 s each on 16 vCPUs (AMD EPYC, Intel Xeon).", "HSE06 single point, 4 runs (163 atoms): 439 to 1,027 s each on 16 vCPUs (AMD EPYC, Intel Xeon)."]}